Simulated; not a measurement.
{"material": "amorphous SiO₂/largely crystalline HfO₂ with an oxide layer of 75% Ga and 25% Pr", "family": "dipole layers between amorphous silica and largely crystalline hafnia", "design": {"dopant": "Ga", "codopant": "Pr", "share": 25}, "added_cations_1e14_per_cm2": {"Ga": 5.44, "Pr": 1.81}, "method": "Learned potentials made this structure. NEP89 quenched the two films, and PET-MAD relaxed them, and then, with every mass set to 25 u, melted the middle of the stack at 5000 K, held it at 3200 K for 4.5 ps, cooled it to 1400 K in 9 ps and then to 100 K, and relaxed it. r²SCAN in our DFT code at 500 eV (PAW, Γ point, dipole correction) then relaxed it for up to 12 steps, towards 0.12 eV/Å. Atoms tagged 0 stayed where the potentials put them, and those tagged 2 moved as one body. The undoped stacks' and crystalline oxides' values were calculated beforehand in our DFT code, with the same PAW files. A threshold shift is the vacuum step of a blank, which is the same stack with a layer of HfO₂, less this stack's. The learned potential is poor for open 4f shells, so it melted La in place of Pr, and only the DFT relaxation tells the two apart. There Pr is trivalent, with its 4f electrons held in the core, so their levels are left out of the gap.", "check_against_measurements": "This method missed its check: for six elements, differences between mean shifts were 0.32 V off, where 0.25 was allowed and predicting no change gives 0.44. That supports a large change's direction, and not its size. The other quantities are unchecked. No measured shift was compared for Ga. No measured shift was compared for Pr.", "limits": "There is no silicon channel, gate metal or fixed charge, and the layer was put at the interface by hand. The potentials have no explicit long-range electrostatics. PET-MAD's energies favour large dipoles more than r²SCAN's do, so it probably exaggerates differences between layers. The slab's free faces can set its gap. The melt's height is fixed by an assumed volume for each oxide, which the added thickness mostly repeats.", "note": "This is one small glass. Its step scatters from glass to glass by 0.6 to 1.2 V, depending on the layer, so only the mean of many is a prediction. A state's shares are as our DFT code divides it among the atoms, and another division would give other shares.", "caution": "Some of these results are doubtful; see the notes after them.", "zero_of_the_shifts": "The blank only adds HfO₂ to HfO₂, which should shift nothing, yet its vacuum step lies 0.26 ± 0.05 V from that of the stack with no layer, for an unknown cause. So the zero of these shifts is unsure by about that much, and those from the blank were mostly more negative than the measured ones. This layer's mean shift is negative from the blank and positive from the stack with no layer, so the calculation doesn't show which way it moves a threshold.", "threshold_shift_of_all_cells_V": {"mean": -0.034, "standard_error": 0.068, "cells": 127, "mean_from_the_stack_with_no_layer": 0.227}, "r2SCAN": {"vacuum_step_hafnia_less_silica_eV": -0.929, "slab_gap_eV": 4.314, "highest_filled_state_shares": {"O": 0.95, "Si": 0.0, "Hf": 0.04, "Ga": 0.0, "Pr": 0.01}, "lowest_empty_state_shares": {"O": 0.6, "Si": 0.05, "Hf": 0.06, "Ga": 0.27, "Pr": 0.02}, "threshold_shift_V": -0.488, "largest_force_left_eV_per_angstrom": 0.082, "dopants": {"Ga": {"effective_coordination_number": 4.07, "oxygen_bond_angstrom": 1.862, "share_of_its_oxygens_on_Si": 0.5, "share_of_its_oxygens_on_Hf": 0.39}, "Pr": {"effective_coordination_number": 7.09, "oxygen_bond_angstrom": 2.54, "share_of_its_oxygens_on_Si": 0.5, "share_of_its_oxygens_on_Hf": 0.57}}, "Si_O_Si_bridges": 43, "oxygens_on_one_Si": 10, "O_O_bonds": 0}, "structure_from_the_learned_potentials": {"cell_angstrom": [10.5, 10.5, 29.0], "elements": "O O O O O O Si O O O O O Si Si O O Si O O Si O O Si Si O O O Si O Si Si O O O O O Si O O O Si O O Si Si Si O Si Si Si Si Si O O Si Si O O O O O Si O O Si O O O O O O O Hf O Hf Hf O Hf Hf Hf O Hf O O O O O O O Hf Hf O Hf Hf O O O O Hf O O O Hf O O O O Hf O O O O O Hf O O O Hf Hf Hf O Hf O O O Hf Hf O O O O O O O O O O Hf Hf O O O Hf O O Ga Ga O O O Ga O O O Ga O Pr O Ga Ga O Pr O O", "tags": "11011101000011110100001111110101011001101010001011111001111110011000000121112121222212212121211121221121211211122111211112222122112212222121112211111111111111111111", "positions_angstrom": [[7.409, 4.102, 11.637], [5.698, 8.44, 13.78], [5.738, 10.232, 6.394], [2.947, 5.04, 13.423], [5.177, 9.089, 16.301], [4.716, 1.524, 10.675], [6.43, 6.566, 7.623], [10.203, 4.664, 13.296], [1.25, 0.537, 7.508], [0.655, 1.933, 5.387], [3.642, 8.702, 6.833], [6.142, 5.999, 9.144], [1.13, 1.002, 14.184], [4.859, 6.407, 10.108], [10.068, 1.266, 9.17], [5.768, 9.807, 11.522], [0.728, 7.141, 8.024], [2.301, 1.964, 9.478], [9.621, 7.134, 5.477], [8.644, 1.46, 8.362], [10.139, 5.967, 7.781], [3.02, 0.403, 5.714], [2.682, 5.154, 11.854], [9.041, 10.277, 15.301], [8.014, 5.925, 13.501], [9.64, 2.845, 11.403], [7.646, 9.9, 14.574], [0.288, 3.455, 12.362], [0.461, 9.756, 5.282], [5.11, 8.527, 12.282], [0.999, 1.764, 8.544], [3.919, 5.212, 10.754], [2.16, 6.698, 7.371], [0.765, 7.437, 9.594], [7.905, 2.552, 9.36], [4.944, 6.432, 6.908], [1.363, 0.512, 5.891], [10.349, 0.018, 14.343], [8.911, 1.069, 16.259], [7.773, 0.113, 8.136], [3.529, 0.908, 9.716], [8.379, 9.39, 5.965], [7.258, 3.373, 14.261], [7.14, 9.61, 7.022], [4.124, 10.233, 6.772], [3.674, 7.267, 7.543], [2.139, 0.39, 13.08], [10.28, 2.947, 6.372], [0.707, 7.457, 11.185], [9.626, 6.19, 13.27], [2.344, 9.706, 11.993], [8.065, 2.764, 10.968], [1.574, 4.339, 16.37], [0.056, 8.493, 7.428], [9.87, 8.713, 5.975], [5.773, 0.898, 11.775], [0.943, 8.939, 11.781], [1.914, 6.55, 11.679], [0.568, 2.418, 13.581], [9.826, 6.866, 11.811], [1.774, 1.451, 15.606], [9.252, 5.818, 6.425], [8.962, 2.128, 6.91], [5.426, 7.257, 11.356], [7.069, 4.595, 13.159], [9.746, 4.379, 5.781], [3.961, 7.389, 9.138], [6.796, 8.162, 7.686], [7.65, 5.815, 6.83], [4.055, 0.388, 8.265], [0.745, 3.134, 7.687], [2.835, 10.214, 10.544], [5.191, 6.664, 22.188], [6.974, 1.739, 18.154], [5.401, 0.323, 17.975], [8.465, 5.619, 18.35], [5.19, 2.78, 23.661], [7.05, 8.415, 19.553], [3.441, 4.076, 23.291], [1.708, 0.544, 18.423], [1.691, 2.781, 23.664], [6.942, 9.327, 23.289], [10.441, 0.297, 21.903], [6.941, 2.826, 21.707], [4.312, 3.443, 15.31], [5.194, 8.032, 23.659], [5.191, 10.472, 23.713], [5.14, 4.272, 19.936], [3.439, 2.825, 21.706], [1.685, 5.612, 18.293], [3.441, 9.326, 23.289], [8.55, 4.184, 19.844], [6.939, 4.076, 23.291], [10.367, 3.193, 19.667], [5.306, 9.469, 19.64], [1.679, 4.218, 19.791], [3.441, 0.298, 21.899], [8.756, 1.684, 20.052], [8.689, 6.662, 22.189], [10.444, 8.077, 21.703], [1.725, 9.506, 19.895], [0.003, 2.019, 18.058], [10.441, 9.324, 23.29], [1.735, 1.691, 20.068], [3.442, 5.549, 21.902], [0.333, 7.204, 17.753], [5.068, 1.679, 19.891], [1.691, 6.662, 22.187], [8.606, 5.529, 16.339], [8.77, 6.967, 19.914], [10.305, 4.686, 18.191], [8.692, 8.031, 23.66], [8.691, 10.473, 23.718], [6.813, 3.067, 19.612], [3.433, 7.19, 18.032], [5.608, 5.16, 13.323], [10.442, 2.824, 21.709], [8.764, 0.543, 18.336], [0.035, 8.376, 19.523], [3.461, 3.124, 19.605], [0.059, 9.938, 18.1], [5.192, 1.413, 22.188], [3.442, 8.076, 21.704], [1.691, 5.222, 23.714], [5.191, 5.222, 23.716], [5.15, 5.736, 18.419], [1.691, 1.412, 22.191], [8.692, 2.782, 23.664], [3.505, 4.628, 18.091], [6.755, 4.511, 18.077], [8.687, 5.222, 23.717], [6.94, 5.548, 21.901], [1.665, 6.914, 19.991], [6.945, 8.077, 21.704], [1.691, 8.031, 23.658], [6.944, 0.3, 21.901], [1.692, 10.472, 23.716], [3.487, 8.491, 19.617], [10.44, 4.076, 23.293], [3.416, 9.991, 18.102], [5.175, 6.959, 20.034], [8.776, 9.482, 19.795], [8.693, 1.414, 22.192], [10.439, 5.549, 21.903], [3.519, 8.738, 12.516], [0.401, 7.885, 15.976], [2.781, 2.948, 16.261], [7.151, 9.765, 17.926], [2.114, 8.284, 15.605], [3.182, 2.053, 17.844], [5.758, 2.415, 14.763], [4.782, 6.339, 15.929], [7.258, 1.508, 11.61], [6.889, 7.066, 17.993], [3.732, 7.937, 16.29], [10.174, 7.011, 14.496], [9.923, 3.562, 15.979], [1.588, 3.945, 11.533], [4.305, 5.182, 14.579], [5.797, 10.085, 14.78], [5.38, 1.087, 13.38], [7.295, 7.414, 15.55], [9.312, 8.861, 16.09], [5.574, 1.049, 15.956]]}, "structure_after_r2SCAN": {"cell_angstrom": [10.5, 10.5, 29.0], "elements": "O O O O O O Si O O O O O Si Si O O Si O O Si O O Si Si O O O Si O Si Si O O O O O Si O O O Si O O Si Si Si O Si Si Si Si Si O O Si Si O O O O O Si O O Si O O O O O O O Hf O Hf Hf O Hf Hf Hf O Hf O O O O O O O Hf Hf O Hf Hf O O O O Hf O O O Hf O O O O Hf O O O O O Hf O O O Hf Hf Hf O Hf O O O Hf Hf O O O O O O O O O O Hf Hf O O O Hf O O Ga Ga O O O Ga O O O Ga O Pr O Ga Ga O Pr O O", "tags": "11011101000011110100001111110101011001101010001011111001111110011000000121112121222212212121211121221121211211122111211112222122112212222121112211111111111111111111", "positions_angstrom": [[7.489, 4.112, 11.54], [5.836, 8.407, 13.662], [5.738, 10.232, 6.394], [3.021, 4.923, 13.339], [5.374, 9.029, 16.141], [4.714, 1.503, 10.647], [6.43, 6.566, 7.623], [10.246, 4.582, 13.264], [1.25, 0.537, 7.508], [0.655, 1.933, 5.387], [3.642, 8.702, 6.833], [6.142, 5.999, 9.144], [1.262, 0.938, 14.081], [4.853, 6.372, 10.081], [10.069, 1.254, 9.159], [5.817, 9.768, 11.396], [0.728, 7.141, 8.024], [2.292, 1.94, 9.49], [9.621, 7.134, 5.477], [8.644, 1.46, 8.362], [10.139, 5.967, 7.781], [3.02, 0.403, 5.714], [2.737, 5.071, 11.782], [9.184, 10.217, 15.115], [8.103, 5.925, 13.403], [9.679, 2.776, 11.372], [7.792, 9.867, 14.377], [0.336, 3.391, 12.31], [0.461, 9.756, 5.282], [5.189, 8.497, 12.2], [0.999, 1.764, 8.544], [3.96, 5.122, 10.668], [2.16, 6.698, 7.371], [0.826, 7.464, 9.574], [7.926, 2.59, 9.309], [4.944, 6.432, 6.908], [1.363, 0.512, 5.891], [10.522, -0.093, 14.19], [9.082, 1.038, 16.033], [7.773, 0.113, 8.136], [3.521, 0.881, 9.707], [8.379, 9.39, 5.965], [7.389, 3.35, 14.124], [7.14, 9.61, 7.022], [4.124, 10.233, 6.772], [3.674, 7.267, 7.543], [2.273, 0.396, 12.954], [10.28, 2.947, 6.372], [0.797, 7.401, 11.161], [9.723, 6.13, 13.186], [2.419, 9.644, 11.941], [8.11, 2.751, 10.916], [1.749, 4.291, 16.161], [0.056, 8.493, 7.428], [9.87, 8.713, 5.975], [5.818, 0.856, 11.678], [1.017, 8.864, 11.804], [2.023, 6.495, 11.608], [0.645, 2.357, 13.527], [9.919, 6.739, 11.7], [1.935, 1.368, 15.488], [9.252, 5.818, 6.425], [8.962, 2.128, 6.91], [5.446, 7.194, 11.322], [7.163, 4.594, 13.063], [9.746, 4.379, 5.781], [3.961, 7.389, 9.138], [6.796, 8.162, 7.686], [7.65, 5.815, 6.83], [4.055, 0.388, 8.265], [0.745, 3.134, 7.687], [2.853, 10.137, 10.47], [5.388, 6.624, 21.946], [7.186, 1.709, 17.945], [5.586, 0.304, 17.822], [8.646, 5.585, 18.111], [5.387, 2.74, 23.419], [7.243, 8.379, 19.322], [3.637, 4.036, 23.049], [1.897, 0.497, 18.187], [1.888, 2.741, 23.422], [7.138, 9.288, 23.047], [10.638, 0.258, 21.661], [7.137, 2.787, 21.465], [4.464, 3.394, 15.154], [5.39, 7.993, 23.417], [5.387, 10.433, 23.471], [5.325, 4.24, 19.697], [3.635, 2.786, 21.464], [1.863, 5.564, 18.061], [3.637, 9.287, 23.047], [8.731, 4.151, 19.605], [7.135, 4.037, 23.049], [10.556, 3.153, 19.434], [5.496, 9.431, 19.439], [1.869, 4.187, 19.555], [3.637, 0.259, 21.658], [8.974, 1.647, 19.822], [8.885, 6.623, 21.947], [10.641, 8.037, 21.461], [1.909, 9.475, 19.66], [0.184, 1.99, 17.815], [10.638, 9.284, 23.048], [1.917, 1.659, 19.826], [3.638, 5.509, 21.66], [0.503, 7.16, 17.538], [5.259, 1.641, 19.656], [1.887, 6.623, 21.945], [8.789, 5.49, 16.112], [8.956, 6.933, 19.676], [10.482, 4.648, 17.97], [8.888, 7.992, 23.418], [8.887, 10.434, 23.476], [7.002, 3.051, 19.378], [3.593, 7.154, 17.817], [5.699, 5.138, 13.208], [10.638, 2.784, 21.467], [8.957, 0.5, 18.12], [0.226, 8.34, 19.297], [3.645, 3.097, 19.379], [0.253, 9.89, 17.854], [5.388, 1.374, 21.947], [3.638, 8.036, 21.462], [1.887, 5.182, 23.472], [5.387, 5.183, 23.474], [5.329, 5.697, 18.176], [1.887, 1.373, 21.949], [8.889, 2.742, 23.422], [3.686, 4.584, 17.853], [6.933, 4.474, 17.831], [8.884, 5.182, 23.475], [7.136, 5.509, 21.66], [1.852, 6.879, 19.761], [7.141, 8.037, 21.462], [1.887, 7.991, 23.416], [7.14, 0.261, 21.659], [1.888, 10.432, 23.475], [3.67, 8.455, 19.395], [10.636, 4.037, 23.051], [3.608, 9.944, 17.881], [5.367, 6.921, 19.788], [8.973, 9.451, 19.573], [8.889, 1.374, 21.95], [10.635, 5.509, 21.661], [3.607, 8.707, 12.472], [0.556, 7.879, 15.791], [2.938, 2.901, 16.089], [7.336, 9.736, 17.722], [2.275, 8.291, 15.427], [3.383, 2.002, 17.641], [5.906, 2.377, 14.632], [4.95, 6.306, 15.773], [7.294, 1.481, 11.507], [7.075, 7.036, 17.754], [3.893, 7.931, 16.106], [10.373, 7.002, 14.311], [10.079, 3.495, 15.802], [1.61, 3.895, 11.457], [4.402, 5.139, 14.46], [5.948, 10.06, 14.64], [5.467, 1.04, 13.282], [7.412, 7.418, 15.38], [9.423, 8.806, 15.921], [5.759, 1.015, 15.82]]}, "notes_on_the_results": {"known_limit": "Where our DFT code holds a lanthanide's 4f shell in the core, it uses pslibrary's PAW files with an added f projector. That projector was set by agreement with VASP, so a repeat in VASP isn't wholly independent. "}, "run_times": ["melt and quench of 2 cells with the learned potential PET-MAD, 64 runs (164 atoms): 2,189 to 5,315 s each on 4 vCPUs (AMD EPYC, Intel Xeon).", "r²SCAN relaxation in our DFT code, 127 runs (164 atoms): 112 to 1,288 s each on 16 vCPUs (AMD EPYC, Intel Xeon).", "HSE06 single point in our DFT code, 4 runs (164 atoms): 423 to 804 s each on 16 vCPUs (AMD EPYC, Intel Xeon).", "r²SCAN relaxation in our DFT code (164 atoms): 599 s on 16 vCPUs (AMD EPYC)."]}